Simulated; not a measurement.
{"formula": "Y2CoF8", "space_group": "C2/m", "property": "refractive index and optical absorption", "method": {"name": "r²SCAN+U by independent particles, moved to HSE06's gap, without excitons, local fields, phonons or spin–orbit coupling", "program": "dft", "known_error": "We have no test on magnets, and in our tests on 54 other crystals with direct gaps over 1.2 eV, it missed the refractive index measured below the gap by 3% on average."}, "notes": ["In a magnet one shift for all transitions is crude, and those within an ion's own shell, which colour many such crystals, are missing.", "The onsets share the error of HSE06's gap. In our tests on 44 magnetic insulators of 3d metals, HSE06 missed the measured gap, mostly an edge of absorption, by 0.7 eV on average, and was usually too wide.", "The remaining notes are on the crystal's structure and ground state.", "In our tests on five chlorides and bromides, the gap in r²SCAN with a U was up to 1.5 eV too narrow. We have tested no fluoride, whose gap may be several eV too narrow.", "r²SCAN+U can choose the wrong magnetic order, or give one to a crystal that really has none."], "caution": "The crystal's structure or ground state is in some doubt; see the notes after the results.", "structure": {"cell": {"a": 9.498, "b": 7.041, "c": 4.569, "beta": 108.36}, "sites": [["Y", "4i", 0.3248, 0, 0.6161], ["Co", "2a", 0, 0, 0], ["F", "4i", 0.1326, 0, 0.7529], ["F", "4i", 0.4213, 0, 0.2024], ["F", "8j", 0.1504, 0.1927, 0.2656]], "relaxed_in": "r²SCAN+U (U = 2.3 eV on Co)", "starting_structure": "a calculated one from the Alexandria database"}, "values": {"refractive_index_at_long_wavelengths": 1.52, "electronic_permittivity": 2.32, "refractive_index_at_589_nm": 1.53, "refractive_index_at_589_nm_by_polarisation": {"nearly perpendicular to the ab plane": 1.51, "along b": 1.53, "at 3° from a": 1.56}, "birefringence_at_long_wavelengths": 0.047, "birefringence_at_589_nm": 0.049, "abbe_number": 86, "onset_of_direct_absorption_at_1_per_μm_eV": 7.51, "onset_above_band_gap_eV": 2.5, "onset_of_direct_absorption_at_10_per_μm_eV": 9.04, "direct_absorption_at_589_nm_per_μm": 0, "efficiency_of_an_ideal_solar_cell_0.5_μm_thick_by_direct_absorption_percent": 0.0}, "ground_state": {"method": "r²SCAN+U", "program": "dft", "energy_above_hull_meV_per_atom": 52, "magnetic_order": "ferromagnetic", "kind_of_order_is_decided_in_this_method": false}, "notes_on_the_results": {"notes": ["Every transition is moved up by 1.19 eV, which makes the least direct gap 5.10 eV, as in HSE06. The band gap in HSE06 is 5.01 eV, and without phonons nothing is absorbed between the two.", "The transition across r²SCAN+U's least direct gap, at Γ, is forbidden or nearly so: its Kane energy 2|p|²/m is under 0.01 eV. No transition at that point up to 3.0 eV higher has a mean Kane energy of 1 eV.", "Direct absorption that is under 1 per μm, but can still matter in a thick piece, begins at the least direct gap of 5.10 eV.", "Some polarisation reaches 1 per μm at 6.60 eV, and each has done so by 7.50 eV. But they don't all reach it at once until 7.68 eV.", "Up to 12 eV, the mean ε₂, smoothed, has a peak of 0.27 at 8.0 eV.", "The remaining notes are on the crystal's structure and ground state.", "The magnetic order is undecided, since the lowest states are too close to rank with confidence.", "The gap depends on the order: in r²SCAN+U and on the same k-points, another state, with opposed spins and no net moment, has a gap that is 0.06 eV wider."]}, "run_times": {"this_property": ["HSE06 single point with band energies (11 atoms, 36 k-points, bands at 4 k-points, spin-polarised): 23 s on 16 vCPUs (AMD EPYC).", "r²SCAN+U single point with independent-particle optics, 2 runs (11 atoms, 256 k-points, spin-polarised): 27 s (1 k-point for the optics, 35 empty bands) and 2.9 min (48 empty bands) on 16 vCPUs (AMD EPYC).", "Together these used 60 vCPU-minutes."]}}